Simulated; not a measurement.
{"material": "I4/mmm La₂BiO₂(103) on Fm-3m LaH₂(110)", "family": "joints between two conductors", "design": {"substrate": "LaH2", "film": "La2BiO2", "fit": 1}, "method": "One abrupt interface between two stoichiometric slabs in vacuum, at 0 K, with the film strained to the substrate. Indices are on the axes of each space group's standard setting. Each crystal was relaxed beforehand in r²SCAN+rVV10 in VASP. The learned potential PET-MAD ranked its faces and endings, and with D3 chose the arrangement, and but for magnetic metals and some other magnets set the film's thinning and inner displacements and each slab's far face, which DFT holds as they are. r²SCAN+rVV10 in our DFT code (PAW, 480 eV, dipole correction) relaxed up to 6 Å on each side of the interface, and the same atoms of each slab alone, for up to three pairs of endings. The values are those of the pair with the highest work of separation less the cost of its two cuts, which is the potential's less what the bare slabs gain in DFT.", "check_against_measurements": {"summary": "The works were compared with published values for 30 pairs. The 6 pairs of solid elements, whose values rest on estimated surface energies, were 0.27 J/m² off (root mean square), but the 24 of a metal on a carbide, nitride or boride, mostly measured as liquid drops and then raised by 28% (the median by which the solid metals' calculated surface energies exceed their liquids' measured surface tensions), were 1.3 J/m² too high on average, and their differences hardly beat predicting none (1.15 against 1.26 J/m²). The work functions of 41 faces, nearly all of elements, were 0.31 eV off, and 0.11 eV too low on average. Works between other compounds, and the distance, are unchecked. About a fifth of the library was added after this comparison: most of its magnets, ordered alloys and semimetals, every crystal of over 24 atoms, and those with Pr, Nd or a noble gas.", "properties": {"work of separation": {"bar": "missed, with an error in a change of 1.18 J/m², against a bar of 0.45 and 1.44 for predicting no change", "least_change_taken_as_resolved": "1.45 J/m²"}, "contact potential": {"bar": "missed, with an error in a change of 0.41 eV, against a bar of 0.30 and 0.82 for predicting no change", "least_change_taken_as_resolved": "0.45 eV"}}}, "warnings": ["Nothing tests how far the two crystals would react in time, or whether this interface could be grown. Other faces, endings or oxygen contents can give very different values."], "caution": "Some of these results are doubtful; see the notes after them.", "substrate": {"formula": "LaH2", "space_group": "Fm-3m", "lattice_lengths_A": [5.651, 5.651, 5.651], "face": "(110)", "cells_in_the_ending": 1, "outer_planes_before_relaxing": "LaH₂, LaH₂ at 2.0 Å", "on_the_relaxed_bare_face": "each element's outermost atom lies at a depth of 0.0 Å for H and 0.2 Å for La", "bare_work_function_eV": 1.74}, "film": {"formula": "La2BiO2", "space_group": "I4/mmm", "lattice_lengths_A": [4.058, 4.058, 14.129], "face": "(103)", "cells_in_the_ending": 1, "outer_planes_before_relaxing": "O, La₂Bi at 0.8 Å, O at 1.5 Å", "on_the_relaxed_bare_face": "each element's outermost atom lies at a depth of 0.0 Å for O, 0.6 Å for La and 0.6 Å for Bi", "note": "The lattice lengths are the unstrained crystal's, and the bare levels the strained film's.", "bare_work_function_eV": 3.47}, "fit": "3 cells of La₂BiO₂(103) on 5 of LaH₂(110), with [31-1] along [1-11], in 112.9 Å² and 150 atoms; the film is strained by +3.6% and −4.0% in the plane and +0.4% along its normal", "values": {"work_of_separation_J_per_m2": 1.11, "shortest_distance_across_A": 2.31, "contact_potential_eV": 1.73}, "standard_errors": {}, "definitions": {"work_of_separation_J_per_m2": "The energy to part the interface into two relaxed slabs, with the film still strained.", "shortest_distance_across_A": "The shortest distance between an atom of the substrate and one of the film.", "contact_potential_eV": "The film's work function less the substrate's, on the bare faces that join."}, "search": ["the learned potential PET-MAD, with D3's dispersion, relaxed 32 placings, and has a work of separation of 1.24 J/m² for this one", "LaH₂ ends, before relaxing and in one cell of its face, in LaH₂, LaH₂ at 2.0 Å", "La₂BiO₂ ends, before relaxing and in one cell of its face, in O, La₂Bi at 0.8 Å, O at 1.5 Å"], "other_endings": [], "bonding": "shortest distance across 2.31 Å (O–La, the film's atom first); contacts within 1.17 times their covalent radii and 0.7 Å of both atoms' shortest: O–La 3.5 per nm² at 2.31–2.54 Å, La–H 1.8 per nm² at 2.65–2.72 Å, Bi–La 4.4 per nm² at 3.23–3.82 Å, La–La 0.9 per nm² at 3.48 Å", "structure": {"cell_A": [[-7.991, 5.651, 0.0], [-3.996, -11.302, 0.0], [0.0, 0.0, 35.84]], "symbols": "La H H La H H La H H La H H La H H La H H La H H La H H La H H La H H La H H La H H La H H La H H La H H La H H La H H La H H La H H La H H La H H La H H La H H La H H La H H La H H La H H La H H La H H La H H O La Bi La O O La Bi La O O La Bi La O O La Bi La O O La Bi La O O La Bi La O O La Bi La O O La Bi La O O La Bi La O O La Bi La O O La Bi La O O La Bi La O", "substrate_atoms": 90, "positions_from_the_learned_potential_A": [[-5.99, -2.82, 6.77], [-7.99, -1.51, 6.54], [-7.99, -4.14, 6.54], [-7.99, -5.65, 8.51], [-6.0, -4.26, 8.56], [-6.0, -1.38, 8.56], [-5.99, -2.82, 10.56], [-8.0, -1.39, 10.56], [-7.99, -4.25, 10.56], [-7.97, -5.68, 12.57], [-5.99, -4.25, 12.51], [-6.01, -1.42, 12.56], [-6.05, -2.86, 14.5], [-8.03, -1.45, 14.47], [-8.02, -4.27, 14.58], [-7.66, -5.77, 16.59], [-5.97, -5.22, 14.99], [-6.18, -1.44, 16.55], [-5.99, 2.83, 6.77], [-7.99, 4.14, 6.54], [-7.99, 1.51, 6.54], [-7.99, 0.0, 8.51], [-6.0, 1.39, 8.56], [-9.99, -7.03, 8.56], [-5.99, 2.83, 10.56], [-8.0, 4.26, 10.56], [-7.99, 1.4, 10.56], [-7.99, 0.01, 12.52], [-6.0, 1.45, 12.59], [-5.98, 4.23, 12.59], [-6.02, 2.86, 14.66], [-7.94, 4.26, 14.56], [-7.97, 1.5, 14.47], [-8.2, 0.02, 16.28], [-6.1, 1.26, 16.56], [-9.94, -6.89, 16.72], [-1.99, -2.82, 6.77], [-4.0, -1.51, 6.54], [-3.99, -4.14, 6.54], [-4.0, -5.65, 8.51], [-2.01, -4.26, 8.56], [-2.0, -1.38, 8.56], [-2.0, -2.82, 10.56], [-4.0, -1.39, 10.56], [-4.0, -4.25, 10.56], [-3.99, -5.65, 12.56], [-2.01, -4.24, 12.51], [-2.01, -1.38, 12.48], [-2.0, -2.77, 14.43], [-4.08, -1.51, 14.44], [-4.01, -4.08, 14.49], [-3.97, -5.54, 16.44], [-2.08, -5.13, 14.96], [-2.02, -0.02, 14.78], [-5.99, -8.47, 6.77], [-7.99, -7.16, 6.54], [-3.99, 1.51, 6.54], [-4.0, 0.0, 8.51], [-2.01, 1.39, 8.56], [-6.0, -7.03, 8.56], [-5.99, -8.47, 10.56], [-8.0, -7.05, 10.56], [-4.0, 1.4, 10.56], [-4.01, 0.02, 12.54], [-2.0, 1.41, 12.52], [-5.97, -7.11, 12.61], [-5.97, -8.6, 14.6], [-7.93, -7.12, 14.62], [-4.08, 1.47, 14.53], [-4.1, -0.11, 16.33], [-2.25, 1.35, 16.8], [-5.7, -7.12, 16.44], [-9.99, -2.82, 6.77], [-4.0, -7.16, 6.54], [-3.99, -9.79, 6.54], [-4.0, -11.3, 8.51], [-10.0, -4.26, 8.56], [-9.99, -1.38, 8.56], [-9.99, -2.82, 10.56], [-4.0, -7.05, 10.56], [-4.0, -9.9, 10.56], [-11.98, -5.65, 12.56], [-9.97, -4.28, 12.53], [-10.0, -1.42, 12.56], [-9.96, -2.9, 14.56], [-3.99, -7.11, 14.55], [-3.95, -9.86, 14.55], [-4.0, -11.14, 16.53], [-9.67, -4.33, 16.62], [-10.04, -1.46, 16.4], [-6.54, -4.09, 29.3], [-4.44, -4.86, 28.52], [-10.26, -2.26, 28.62], [-8.05, -5.66, 28.6], [-5.97, -6.44, 27.77], [-4.06, -5.02, 26.24], [-11.25, -3.96, 25.51], [-7.78, -3.37, 25.52], [-5.58, -6.6, 25.4], [-3.47, -7.41, 24.68], [-10.75, -4.18, 23.18], [-8.61, -4.98, 22.51], [-5.01, -4.1, 22.26], [-3.0, -7.65, 22.36], [-8.84, -2.8, 21.57], [-8.11, -5.12, 20.07], [-5.94, -6.1, 19.74], [-2.27, -5.57, 19.25], [-8.63, -2.99, 19.31], [-5.88, -4.62, 17.88], [-7.87, -7.86, 29.3], [-5.77, -8.63, 28.52], [-7.59, 5.27, 28.62], [-5.39, 1.87, 28.6], [-3.31, 1.1, 27.77], [-5.39, -8.79, 26.24], [-8.58, 3.57, 25.51], [-9.11, -7.13, 25.52], [-2.92, 0.94, 25.4], [-0.81, 0.12, 24.68], [-8.06, 3.32, 23.15], [-5.9, 2.51, 22.56], [-6.49, -8.16, 22.4], [-0.3, -0.1, 22.39], [-10.12, -6.6, 21.67], [-5.4, 2.32, 20.11], [-3.22, 1.7, 19.42], [-3.86, -9.64, 19.38], [-9.67, -6.78, 19.43], [-7.52, -7.37, 18.54], [-5.2, -0.32, 29.3], [-3.11, -1.09, 28.52], [-8.92, 1.51, 28.62], [-6.72, -1.9, 28.6], [-4.64, -2.67, 27.77], [-2.73, -1.26, 26.24], [-9.92, -0.19, 25.51], [-6.44, 0.4, 25.52], [-4.25, -2.83, 25.4], [-2.14, -3.64, 24.68], [-9.41, -0.45, 23.16], [-7.28, -1.29, 22.48], [-3.72, -1.03, 22.1], [-1.58, -3.92, 22.35], [-7.37, 0.88, 21.59], [-6.8, -1.65, 19.82], [-4.72, -2.46, 19.19], [-1.4, -2.67, 17.72], [-6.78, 0.65, 19.38], [-4.56, -0.13, 18.58]], "relaxed_positions_A": [[-5.99, -2.82, 6.77], [-7.99, -1.51, 6.54], [-7.99, -4.14, 6.54], [-7.99, -5.65, 8.51], [-6.0, -4.26, 8.56], [-6.0, -1.38, 8.56], [-5.99, -2.82, 10.56], [-8.0, -1.39, 10.56], [-7.99, -4.25, 10.56], [-7.98, -5.67, 12.56], [-5.97, -4.24, 12.5], [-5.99, -1.44, 12.55], [-6.02, -2.83, 14.49], [-8.02, -1.48, 14.45], [-7.97, -4.27, 14.61], [-7.65, -5.78, 16.55], [-5.93, -5.5, 14.74], [-6.15, -1.55, 16.64], [-5.99, 2.83, 6.77], [-7.99, 4.14, 6.54], [-7.99, 1.51, 6.54], [-7.99, 0.0, 8.51], [-6.0, 1.39, 8.56], [-9.99, -7.03, 8.56], [-5.99, 2.83, 10.56], [-8.0, 4.26, 10.56], [-7.99, 1.4, 10.56], [-7.96, 0.01, 12.5], [-6.01, 1.48, 12.58], [-5.98, 4.22, 12.58], [-6.03, 2.88, 14.64], [-7.95, 4.27, 14.52], [-7.97, 1.51, 14.45], [-8.2, -0.0, 16.22], [-6.12, 1.29, 16.65], [-9.93, -6.86, 16.72], [-1.99, -2.82, 6.77], [-4.0, -1.51, 6.54], [-3.99, -4.14, 6.54], [-4.0, -5.65, 8.51], [-2.01, -4.26, 8.56], [-2.0, -1.38, 8.56], [-2.0, -2.82, 10.56], [-4.0, -1.39, 10.56], [-4.0, -4.25, 10.56], [-3.98, -5.67, 12.56], [-1.99, -4.24, 12.48], [-2.01, -1.36, 12.45], [-2.01, -2.77, 14.4], [-4.06, -1.52, 14.38], [-4.01, -4.08, 14.52], [-3.91, -5.57, 16.45], [-2.06, -5.2, 14.82], [-2.03, 0.02, 14.71], [-5.99, -8.47, 6.77], [-7.99, -7.16, 6.54], [-3.99, 1.51, 6.54], [-4.0, 0.0, 8.51], [-2.01, 1.39, 8.56], [-6.0, -7.03, 8.56], [-5.99, -8.47, 10.56], [-8.0, -7.05, 10.56], [-4.0, 1.4, 10.56], [-4.03, 0.04, 12.52], [-2.0, 1.43, 12.5], [-5.96, -7.11, 12.56], [-5.98, -8.55, 14.54], [-7.96, -7.15, 14.62], [-4.08, 1.51, 14.53], [-4.11, -0.13, 16.28], [-2.28, 1.39, 16.78], [-5.67, -7.13, 16.43], [-9.99, -2.82, 6.77], [-4.0, -7.16, 6.54], [-3.99, -9.79, 6.54], [-4.0, -11.3, 8.51], [-10.0, -4.26, 8.56], [-9.99, -1.38, 8.56], [-9.99, -2.82, 10.56], [-4.0, -7.05, 10.56], [-4.0, -9.9, 10.56], [-11.96, -5.65, 12.52], [-9.96, -4.28, 12.51], [-9.98, -1.44, 12.57], [-9.93, -2.95, 14.55], [-3.94, -7.16, 14.56], [-3.95, -9.85, 14.52], [-3.98, -11.1, 16.49], [-9.62, -4.3, 16.73], [-10.0, -1.47, 16.39], [-6.61, -4.11, 29.29], [-4.51, -4.88, 28.51], [-10.33, -2.28, 28.6], [-8.12, -5.69, 28.59], [-6.04, -6.46, 27.76], [-4.13, -5.05, 26.23], [-11.32, -3.99, 25.49], [-7.85, -3.39, 25.51], [-5.65, -6.62, 25.38], [-3.54, -7.43, 24.66], [-10.8, -4.23, 23.14], [-8.68, -4.98, 22.43], [-5.1, -4.07, 22.22], [-3.05, -7.68, 22.33], [-8.89, -2.82, 21.55], [-8.14, -5.11, 19.92], [-5.91, -6.15, 19.65], [-2.4, -5.62, 19.36], [-8.79, -2.95, 19.21], [-5.8, -4.69, 17.75], [-7.94, -7.88, 29.29], [-5.84, -8.65, 28.51], [-7.66, 5.25, 28.6], [-5.46, 1.85, 28.59], [-3.38, 1.07, 27.76], [-5.46, -8.81, 26.23], [-8.65, 3.55, 25.49], [-9.18, -7.16, 25.51], [-2.99, 0.91, 25.38], [-0.88, 0.1, 24.66], [-8.13, 3.31, 23.08], [-5.96, 2.5, 22.51], [-6.54, -8.23, 22.36], [-0.36, -0.12, 22.35], [-10.17, -6.62, 21.6], [-5.43, 2.3, 20.06], [-3.24, 1.66, 19.31], [-3.94, -9.67, 19.39], [-9.68, -6.81, 19.36], [-7.51, -7.41, 18.49], [-5.27, -0.35, 29.29], [-3.18, -1.12, 28.51], [-8.99, 1.48, 28.6], [-6.79, -1.92, 28.59], [-4.71, -2.69, 27.76], [-2.8, -1.28, 26.23], [-9.99, -0.22, 25.49], [-6.51, 0.38, 25.51], [-4.32, -2.86, 25.38], [-2.21, -3.67, 24.66], [-9.47, -0.47, 23.13], [-7.35, -1.32, 22.45], [-3.85, -1.08, 22.11], [-1.65, -3.95, 22.33], [-7.41, 0.88, 21.57], [-6.86, -1.67, 19.72], [-4.81, -2.48, 19.06], [-1.38, -2.59, 17.6], [-6.84, 0.64, 19.35], [-4.6, -0.15, 18.53]], "largest_force_eV_per_A": 0.043}, "notes_on_the_results": {"warnings": ["The joined cell has rearranged, moving an atom of H in LaH₂ by 2.3 Å and an atom of Bi in La₂BiO₂ by 1.9 Å, and another search could end elsewhere."]}, "run_times": ["structure search with the learned potential PET-MAD and D3 (150 atoms): 319 s on 16 vCPUs (AMD EPYC).", "r²SCAN+rVV10 relaxation of a slab in our DFT code, 3 runs (60 to 150 atoms): 63 to 694 s each on 16 vCPUs (Intel Xeon).", "r²SCAN+rVV10 single point of a slab in our DFT code, 3 runs (60 to 150 atoms): 29 to 304 s each on 16 vCPUs (AMD EPYC, Intel Xeon)."]}